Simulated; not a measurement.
{"formula": "PaOBr3", "space_group": "C2/m", "property": "relaxed structure and formation energy", "method": {"name": "r²SCAN+rVV10", "program": "dft", "known_error": "On compounds of Pa to Cm in our tests, with or without rVV10, it missed over 50 measured formation enthalpies by 0.07 to 0.08 eV per atom and 147 volumes by 2.2% on average."}, "notes": ["The values with spin–orbit coupling rest on a further run, with no atom moved. All the others leave it out. With Pa to Cm we haven't tested the coupling's effect on the formation energy against measurement, and it can differ much between functionals and between programs.", "The hull is built from a list of measured and predicted phases of these elements, in the same method. Most of those were relaxed by a learned potential and then loosely by DFT, which in a few left the potential's cell as it was.", "In our tests the cohesive energies of Th to Cm missed by up to 1 eV per atom.", "A label such as Br1 counts that element's sites, in the structure's order.", "The formation energy is relative to tetragonal Pa, O₂ molecules and solid Br₂.", "Few compounds of Pa have been made, so a missing competing phase is likelier than usual.", "Protactinium has no stable isotope, so this crystal is radioactive.", "Where empty 5f levels set the gap, that in r²SCAN+rVV10 can be far narrower than a hybrid functional's, and we haven't tested it against measurement.", "With spin–orbit coupling a gap in r²SCAN+rVV10 is usually too narrow, so it needn't be nearer the real one than the gap without."], "caution": "Some of these results are doubtful; see the notes after them.", "structure": {"cell": {"a": 16.901, "b": 3.992, "c": 9.716, "beta": 118.69}, "sites": [["Pa", "4i", 0.2123, 0, 0.3144], ["O", "4i", 0.2704, 0, 0.585], ["Br", "4i", 0.0403, 0, 0.2492], ["Br", "4i", 0.3796, 0, 0.356], ["Br", "4i", 0.3332, 0, 0.935]], "relaxed_in": "r²SCAN+rVV10", "before_relaxation": {"source": "a measured one from the Crystallography Open Database", "space_group": "C2/m", "cell": {"a": 16.911, "b": 3.871, "c": 9.334, "beta": 113.67}, "sites": [["Pa", "4i", 0.196, 0, 0.3151], ["O", "4i", 0.269, 0, 0.579], ["Br", "4i", 0.0479, 0, 0.3503], ["Br", "4i", 0.33, 0, 0.2495], ["Br", "4i", 0.3831, 0, 0.9341]]}}, "values": {"formation_energy_eV_per_atom": -2.273, "energy_above_hull_meV_per_atom": 0, "cohesive_energy_eV_per_atom": 5.1, "band_gap_eV": 2.06, "gap_is_direct": true, "least_direct_gap_eV": 2.06, "density_g_per_cm3": 5.62, "volume_Å3_per_atom": 28.75, "magnetic_order": "none", "formation_energy_with_spin_orbit_eV_per_atom": -2.292, "band_gap_with_spin_orbit_eV": 1.81, "least_direct_gap_with_spin_orbit_eV": 1.81, "dimensions_of_bonding": 1, "is_polar": false, "nearest_neighbours_Å": {"Pa–O": 2.18, "Pa–Br": 2.66}, "neighbours": {"Pa": "3 O (2 at 2.18 and 1 at 2.32 Å) and 4 Br (2 at 2.66 and 2 at 2.94 Å) [PaO₃Br₄ pentagonal bipyramid]", "O": "3 Pa (2 at 2.18 and 1 at 2.32 Å)", "Br1": "1 Pa at 2.66 Å", "Br2": "1 Pa at 2.66 Å", "Br3": "2 Pa at 2.94 Å (85° apart)"}, "shortest_distances_of_other_pairs_Å": {"Pa–Pa": 3.77}, "lowest_mixture_of_other_formulas": [{"formula": "PaBr5", "space_group": "P2_1/c", "share_of_atoms": 0.6, "formation_energy_eV_per_atom": -1.562, "structure_is_from": "the Materials Project"}, {"formula": "PaO2Br", "space_group": "Cmcm", "share_of_atoms": 0.4, "formation_energy_eV_per_atom": -3.254, "structure_is_by_analogy": true}], "energy_above_that_mixture_meV_per_atom": -34}, "measured": ["The calculation began from the structure of COD 2106490 (Brown et al., Acta Crystallographica B 31, 1382, 1975).", "Measured: volume 27.98 Å³/atom (diffraction)."], "notes_on_the_results": {"notes": ["DFT reaches this structure both by itself and after a learned potential has taken the relaxation's first steps. No distortion of lower symmetry was looked for, except any that an order of spins or orbitals brings, so the crystal may be unstable against one.", "The crystal's relaxation moved far from the starting structure.", "Through its 3 O and 4 Br, Pa shares edges with 4 Pa.", "The strongest bonds, judged by their lengths, form chains, and the shortest contact between those is Br–Br at 3.67 Å.", "No moments survive from a start with parallel spins.", "The band gap is direct, at the zone-boundary point k = (1, 0, −0.5). The conduction bands are as low at the zone-boundary point k = (1, 0, 0), to within 0.01 eV. Here k is in the reciprocal axes of the conventional cell."]}, "run_times": {"relaxation_and_ground_state": ["r²SCAN+rVV10 single point, 3 runs (10 atoms): from 21 s (24 k-points) to 57 s (36 k-points, spin-polarised) on 4 vCPUs (AMD EPYC), summing to 2.1 min.", "r²SCAN+rVV10 relaxation, 2 runs (10 atoms): 21 s (144 k-points, 2 steps) and 2.1 min (36 k-points, 19 steps) on 16 vCPUs (AMD EPYC).", "r²SCAN+rVV10 relaxation, 2 runs (10 atoms, 24 k-points): 49 s (3 steps) and 2.7 min (14 steps) on 4 vCPUs (AMD EPYC).", "r²SCAN+rVV10 single point with band energies, 2 runs (10 atoms, 36 k-points): 12 s (bands at 53 k-points) and 15 s (bands at 100 k-points) on 16 vCPUs (AMD EPYC).", "r²SCAN+rVV10+SOC single point with band energies, 2 runs (10 atoms, 24 k-points): 35 s (bands at 11 k-points) and 3.4 min (with a search for the band edges over many further k-points) on 16 vCPUs (AMD EPYC).", "Together these used 2.2 vCPU-hours."]}}